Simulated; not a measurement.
{"formula": "Ag3NiF7", "space_group": "C2/m", "property": "altermagnetism and spin splitting", "method": {"name": "r²SCAN+U (U = 2.4 eV on Ni)", "program": "dft", "known_error": "Its classing of a given order agreed with a second analysis for all 137 antiferromagnets in our tests, so it is as sure as the calculated order and structure."}, "notes": ["The remaining notes are on the crystal's structure and ground state.", "r²SCAN+U can choose the wrong magnetic order, or give one to a crystal that really has none."], "caution": "The crystal's structure or ground state is in some doubt; see the notes after the results.", "values": {"is_altermagnet": false, "largest_spin_moment_within_a_sphere_μB": 1.68}, "structure": {"cell": {"a": 7.875, "b": 6.911, "c": 6.232, "beta": 119.62}, "sites": [["Ag", "2a", 0, 0, 0], ["Ag", "4h", 0, 0.3045, 0.5], ["Ni", "2b", 0, 0.5, 0], ["F", "2c", 0, 0, 0.5], ["F", "4i", 0.2868, 0, 0.0803], ["F", "8j", 0.1112, 0.2891, 0.2467]], "relaxed_in": "r²SCAN+U (U = 2.4 eV on Ni)", "starting_structure": "a calculated one from the Alexandria database"}, "ground_state": {"method": "r²SCAN+U", "program": "dft", "energy_above_hull_meV_per_atom": 56, "magnetic_order": "antiferromagnetic"}, "notes_on_the_results": {"notes": ["In the calculated order, spins are opposed in half of the Ag1–Ni pairs at 3.46 Å and in all at 3.94 Å. An element's sites are numbered as they come in the structure. The real crystal's pattern can be another.", "It isn't an altermagnet, since a translation takes one spin's atoms to the other's, which makes the two spins' bands the same at every k-point. None of the orders that were searched is one.", "The remaining notes are on the crystal's structure and ground state.", "The crystal has moments on Ag, which has no U, and in our tests on such compounds so narrow a gap in r²SCAN+U was typically a seventh of HSE06's."]}}